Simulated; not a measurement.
{"material": "amorphous Dy₂Zr₂O₇ on monolayer MoS₂", "family": "amorphous insulators on monolayer channels", "design": {"channel": "MoS2", "host": "Zr", "guest": "Dy", "share": 0.5, "nitrogen": 0}, "what": "one cell of amorphous Dy₂Zr₂O₇", "formula": "Dy18Zr18O63", "method": "Quenched from the melt with the learned potential PET-MAD, which also gave the vibrations, and relaxed with its cell in r²SCAN (our DFT code). The gap with vibrations is from one snapshot, so its difference from the gap at rest is noisy. A gap is at Γ. It passes over one filled level for every 20 anions, and up to as many empty ones that are spread over fewer than ten atoms. The optical permittivity is from r²SCAN in VASP.", "check_against_measurements": {"summary": "This method failed its check, against 20 barriers for holes by photoemission on MoS₂ and WS₂ of one or more layers. A change of insulator was 1.31 eV off (root mean square), where 0.5 was allowed and predicting no change gives 1.28. The values were 1.0 eV off, and the worst, one each of TiO₂ and ZnO, 2.5 eV. Three changes of channel on silica were 0.95 eV off, against 0.57. Six conduction edges by internal photoemission were from 0.4 eV too low to 1.4 eV too high. These figures are from before hydrogen was tethered to the anions in the melt. The channel's gap, which the barrier for electrons subtracts, is unchecked, as are the density, the permittivity and the bonds.", "properties": {}}, "known_limit": "Where our DFT code holds a lanthanide's 4f shell in the core, it uses pslibrary's PAW files with an added f projector. That projector was set by agreement with VASP, so a repeat in VASP isn't wholly independent.", "caveats": ["The learned potential treated Dy as Y. DFT has Dy with its 4f shell in the core, so the edges leave out any 4f levels.", "By our own rule, a cell is partly crystallised if its cations' strongest Bragg peak is over half a perfect crystal's. Glassy ones have 0.15 to 0.4 of it, and some lie between.", "The hybrid's gaps of these glasses can miss those of real films by about 2 eV either way. Silica's is 9.9 eV against a measured 8.9 (Afanas'ev and Stesmans, 2000)."], "quench_ps": 13.8, "partly_crystallised": false, "density_g_cm3": 6.593, "optical_permittivity_zz": 4.07, "gap_ev": {"r2scan": 4.073, "hse06": 5.099, "dielectric_dependent_pbe0": 5.809, "dielectric_dependent_pbe0_with_vibrations": 5.558}, "cations": {"Dy": {"anions_around": 6.722, "median_bond_angstrom": 2.301}, "Zr": {"anions_around": 6.0, "median_bond_angstrom": 2.118}}, "largest_force_left_ev_angstrom": 0.025, "structure_from_learned_potential": {"lattice_angstrom": [[11.213, 0.0, 0.0], [0.0, 11.213, 0.0], [0.0, 0.0, 11.213]], "sites_fractional": [["Dy", 0.1499, 0.8336, 0.1109], ["Dy", 0.3381, 0.4864, 0.71], ["Dy", 0.1316, 0.2489, 0.5273], ["Zr", 0.9699, 0.9711, 0.5281], ["Zr", 0.0971, 0.6394, 0.8737], ["O", 0.0373, 0.8074, 0.9284], ["O", 0.2036, 0.5015, 0.8547], ["Dy", 0.6079, 0.1815, 0.2964], ["O", 0.663, 0.1043, 0.6861], ["O", 0.8666, 0.2739, 0.9118], ["O", 0.2254, 0.9546, 0.9512], ["O", 0.8299, 0.0841, 0.5399], ["O", 0.3851, 0.3465, 0.8321], ["Dy", 0.8665, 0.1869, 0.7127], ["O", 0.8087, 0.789, 0.0937], ["O", 0.9947, 0.9998, 0.3534], ["O", 0.1577, 0.4194, 0.6208], ["O", 0.4944, 0.7291, 0.0228], ["Zr", 0.2292, 0.7745, 0.5704], ["O", 0.2826, 0.7139, 0.2351], ["Zr", 0.8747, 0.8807, 0.9486], ["O", 0.0845, 0.2504, 0.3323], ["Dy", 0.6088, 0.6141, 0.9044], ["O", 0.1705, 0.2031, 0.0974], ["Zr", 0.6764, 0.9839, 0.5474], ["O", 0.6582, 0.6348, 0.6951], ["Zr", 0.885, 0.6215, 0.133], ["Zr", 0.5267, 0.32, 0.9442], ["O", 0.2802, 0.451, 0.3895], ["O", 0.4729, 0.9713, 0.9623], ["O", 0.501, 0.4876, 0.0328], ["O", 0.5483, 0.0483, 0.4367], ["O", 0.9896, 0.6248, 0.7267], ["O", 0.8592, 0.4156, 0.7119], ["O", 0.973, 0.5387, 0.9701], ["Zr", 0.8362, 0.4406, 0.8908], ["Zr", 0.593, 0.0061, 0.8224], ["O", 0.2549, 0.4632, 0.1361], ["O", 0.4203, 0.1442, 0.2417], ["O", 0.441, 0.9176, 0.2206], ["Zr", 0.999, 0.4991, 0.5765], ["O", 0.3402, 0.8725, 0.459], ["O", 0.0403, 0.117, 0.6517], ["O", 0.8167, 0.8643, 0.4746], ["Dy", 0.0963, 0.9568, 0.7874], ["Dy", 0.6869, 0.46, 0.6095], ["Zr", 0.8318, 0.7315, 0.693], ["O", 0.8762, 0.7074, 0.3012], ["Dy", 0.8468, 0.9028, 0.2575], ["O", 0.8991, 0.2107, 0.1928], ["O", 0.9385, 0.8728, 0.6886], ["Dy", 0.1486, 0.5843, 0.315], ["O", 0.7436, 0.5394, 0.0298], ["O", 0.0546, 0.6694, 0.1592], ["O", 0.3914, 0.655, 0.5422], ["O", 0.9239, 0.037, 0.8641], ["O", 0.1201, 0.6607, 0.4988], ["Zr", 0.4524, 0.4841, 0.4265], ["Zr", 0.0558, 0.1157, 0.2089], ["Zr", 0.5219, 0.7476, 0.6503], ["O", 0.6346, 0.5468, 0.4275], ["O", 0.7981, 0.7269, 0.8657], ["O", 0.2859, 0.1716, 0.4365], ["O", 0.8355, 0.6057, 0.5502], ["O", 0.5959, 0.7998, 0.4942], ["Dy", 0.636, 0.4585, 0.1985], ["Zr", 0.9015, 0.3375, 0.3377], ["Dy", 0.3401, 0.0667, 0.076], ["O", 0.9427, 0.3199, 0.5291], ["O", 0.9709, 0.9678, 0.1107], ["O", 0.4922, 0.4259, 0.5909], ["O", 0.6449, 0.2851, 0.1108], ["O", 0.8346, 0.4756, 0.2301], ["O", 0.209, 0.7654, 0.752], ["O", 0.4756, 0.5854, 0.2588], ["O", 0.7327, 0.3074, 0.3812], ["O", 0.2133, 0.0007, 0.2273], ["O", 0.441, 0.648, 0.7888], ["Dy", 0.3607, 0.8173, 0.8874], ["Dy", 0.7743, 0.152, 0.0404], ["Dy", 0.4588, 0.7666, 0.3414], ["Zr", 0.3565, 0.0275, 0.365], ["O", 0.6496, 0.7759, 0.2707], ["O", 0.4939, 0.3539, 0.3135], ["O", 0.6523, 0.4292, 0.8355], ["O", 0.0035, 0.4843, 0.3936], ["O", 0.7062, 0.0323, 0.196], ["O", 0.6145, 0.1696, 0.9043], ["Dy", 0.2996, 0.3, 0.2611], ["Dy", 0.5964, 0.8822, 0.1077], ["O", 0.4562, 0.8973, 0.7294], ["Dy", 0.2347, 0.3509, 0.9749], ["O", 0.3887, 0.2566, 0.0438], ["Zr", 0.3693, 0.6061, 0.1073], ["Zr", 0.7388, 0.696, 0.41], ["O", 0.6802, 0.8703, 0.7005], ["O", 0.2465, 0.6978, 0.9958], ["O", 0.1403, 0.9276, 0.5805], ["O", 0.7088, 0.9608, 0.9529]]}, "structure_after_r2scan": {"lattice_angstrom": [[11.218, -0.067, -0.175], [-0.067, 11.221, 0.008], [-0.175, 0.008, 11.158]], "sites_fractional": [["Dy", 0.156, 0.8319, 0.1138], ["Dy", 0.3332, 0.4933, 0.705], ["Dy", 0.1312, 0.2454, 0.53], ["Zr", 0.9709, 0.972, 0.5323], ["Zr", 0.0991, 0.6373, 0.8791], ["O", 0.0364, 0.8065, 0.932], ["O", 0.2006, 0.4993, 0.852], ["Dy", 0.6043, 0.1784, 0.2913], ["O", 0.6605, 0.1035, 0.6805], ["O", 0.8683, 0.278, 0.9153], ["O", 0.227, 0.9506, 0.9533], ["O", 0.8301, 0.0815, 0.5431], ["O", 0.3873, 0.3553, 0.8259], ["Dy", 0.8652, 0.1857, 0.7145], ["O", 0.8027, 0.7902, 0.0954], ["O", 0.9946, 0.0053, 0.3579], ["O", 0.1532, 0.4182, 0.6193], ["O", 0.4948, 0.7271, 0.0226], ["Zr", 0.2337, 0.785, 0.5751], ["O", 0.2856, 0.7107, 0.2336], ["Zr", 0.8771, 0.8838, 0.9545], ["O", 0.0892, 0.2535, 0.331], ["Dy", 0.611, 0.6143, 0.9069], ["O", 0.1749, 0.2024, 0.101], ["Zr", 0.6764, 0.9805, 0.5464], ["O", 0.658, 0.6355, 0.699], ["Zr", 0.8837, 0.6235, 0.1333], ["Zr", 0.5296, 0.3208, 0.9396], ["O", 0.2774, 0.4582, 0.3841], ["O", 0.4749, 0.9718, 0.9588], ["O", 0.5068, 0.4856, 0.0328], ["O", 0.5476, 0.0453, 0.4326], ["O", 0.9808, 0.6122, 0.7356], ["O", 0.8557, 0.4019, 0.7069], ["O", 0.9761, 0.5396, 0.977], ["Zr", 0.8405, 0.4435, 0.889], ["Zr", 0.5919, 0.008, 0.8192], ["O", 0.2663, 0.4528, 0.1224], ["O", 0.4134, 0.1508, 0.2431], ["O", 0.4404, 0.9232, 0.2124], ["Zr", 0.9887, 0.4884, 0.5803], ["O", 0.3397, 0.8754, 0.4557], ["O", 0.0396, 0.1184, 0.6581], ["O", 0.8169, 0.8642, 0.4734], ["Dy", 0.0963, 0.9556, 0.7922], ["Dy", 0.6793, 0.4609, 0.6173], ["Zr", 0.8338, 0.7278, 0.6975], ["O", 0.8711, 0.7053, 0.3032], ["Dy", 0.8457, 0.9023, 0.2609], ["O", 0.9036, 0.2102, 0.1883], ["O", 0.9427, 0.8675, 0.6883], ["Dy", 0.1457, 0.5957, 0.3278], ["O", 0.7475, 0.535, 0.0283], ["O", 0.0528, 0.6763, 0.1668], ["O", 0.3878, 0.6579, 0.5431], ["O", 0.9249, 0.0369, 0.8639], ["O", 0.1189, 0.6787, 0.5002], ["Zr", 0.4517, 0.4866, 0.4229], ["Zr", 0.0577, 0.1138, 0.2092], ["Zr", 0.5215, 0.7473, 0.6512], ["O", 0.6355, 0.543, 0.4286], ["O", 0.7993, 0.7268, 0.8696], ["O", 0.2875, 0.1737, 0.442], ["O", 0.8322, 0.604, 0.5542], ["O", 0.5951, 0.7969, 0.4943], ["Dy", 0.6394, 0.4524, 0.2042], ["Zr", 0.9048, 0.3364, 0.3326], ["Dy", 0.3435, 0.0627, 0.0771], ["O", 0.9431, 0.3125, 0.5235], ["O", 0.9699, 0.9662, 0.1131], ["O", 0.486, 0.4299, 0.5908], ["O", 0.6415, 0.2813, 0.1091], ["O", 0.8393, 0.4746, 0.2281], ["O", 0.2043, 0.764, 0.7559], ["O", 0.4795, 0.5882, 0.2586], ["O", 0.7331, 0.3085, 0.363], ["O", 0.2121, 0.9992, 0.2312], ["O", 0.4408, 0.6498, 0.7889], ["Dy", 0.3617, 0.8152, 0.8878], ["Dy", 0.7729, 0.1537, 0.0394], ["Dy", 0.4572, 0.7735, 0.336], ["Zr", 0.3556, 0.0331, 0.3683], ["O", 0.6479, 0.7807, 0.2716], ["O", 0.4918, 0.3551, 0.314], ["O", 0.6548, 0.432, 0.8311], ["O", 0.0036, 0.4858, 0.3995], ["O", 0.7074, 0.0337, 0.1962], ["O", 0.6187, 0.173, 0.8957], ["Dy", 0.2901, 0.302, 0.2622], ["Dy", 0.5984, 0.8829, 0.1044], ["O", 0.4511, 0.8947, 0.7255], ["Dy", 0.2383, 0.3422, 0.9654], ["O", 0.3931, 0.2417, 0.023], ["Zr", 0.3727, 0.6006, 0.1063], ["Zr", 0.7362, 0.6955, 0.4113], ["O", 0.6779, 0.8717, 0.7025], ["O", 0.247, 0.6954, 0.9977], ["O", 0.1451, 0.937, 0.5877], ["O", 0.7107, 0.9643, 0.9517]]}, "run_times": ["r²SCAN and HSE06 on the channel in our DFT code, 2 runs (3 to 12 atoms): 8 to 30 s each on 16 vCPUs (AMD EPYC, Intel Xeon).", "melt, quench and vibrations of the glass with PET-MAD, 6 runs (99 atoms): 1,645 to 2,192 s each on 4 vCPUs (AMD EPYC).", "r²SCAN relaxation of the glass in our DFT code, 6 runs (99 atoms): 100 to 491 s each on 16 vCPUs (AMD EPYC, Intel Xeon).", "levels of the glass in our DFT code, once with HSE06 and twice with dielectric-dependent PBE0, 6 runs (99 atoms): 226 to 477 s each on 16 vCPUs (AMD EPYC, Intel Xeon).", "melt and quench of the film with PET-MAD, 16 runs (122 atoms): 630 to 2,782 s each on 4 vCPUs (AMD EPYC, Intel Xeon).", "relaxation of the sheet on the film with PET-MAD and D3, 16 runs (158 atoms): 476 to 1,164 s each on 4 vCPUs (AMD EPYC).", "r²SCAN+rVV10 relaxation of the stack in our DFT code, 16 runs (158 atoms): 69 to 206 s each on 16 vCPUs (AMD EPYC, Intel Xeon)."]}